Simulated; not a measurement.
{"formula": "Ba2LaBiO6", "space_group": "C2/m", "property": "point defect", "of": {"defect": "Mn on Bi's site"}, "method": {"name": "r²SCAN supercell at one k-point, searched from several starting structures in PBEsol, relaxed in VASP, given its energies by single points in our DFT code, corrected for its size, and set against HSE06's band edges", "program": "VASP 6.6.1 for the supercells' structures, with our DFT code for their energies, our DFT code for the band edges and the permittivity, and pydefect 0.10.1 for the correction", "known_error": "Twenty-nine levels of Ti to Cu, nearly all in tetrahedral semiconductors, were 0.2 eV from measured ones on average, but both in gaps of over 3.5 eV were 0.8 too high; formation energies were 0.5 eV off for Schottky and Frenkel pairs, nearly all in halides, and a like calculation of neutral oxygen vacancies was 0.8 eV off. All those tests but the oxygen vacancies' had VASP's energies for the supercells, and not our DFT code's. The cells weren't relaxed again in our DFT code, which would usually change the energies only slightly. A capture's relaxation and emission peak are more sensitive to that."}, "notes": ["Charges from +3 to −4 were calculated, in a supercell of 60 atoms whose images lie 10.7 Å apart. There, at one mean-value k-point, away from Γ, VASP relaxed 41 defect structures with PBEsol, and then, with r²SCAN, the best at each charge that the defect held. A relaxation stops, often at its first step in the second functional, once it is predicted to gain under 4 meV more in the first or 8 meV in the second, and that gain is counted. One that runs out of steps may have up to 50 meV left. The size correction (after Kumagai and Oba) uses a static permittivity of 19 to 29 by axis.", "The remaining notes are on the crystal's structure and ground state.", "The gap in r²SCAN is typically 20 to 30% too narrow, by our tests."], "caution": "Some of these results are doubtful; see the notes after them.", "values": {"host_band_gap_eV": 3.5, "stable_charges": [3, 2, 1, 0, -1, -4], "further_charges_may_be_stable": true, "transition_levels": [{"charges": "+3/+2", "above_valence_band_eV": 0.46, "below_conduction_band_eV": 3.03}, {"charges": "+2/+1", "above_valence_band_eV": 0.86, "below_conduction_band_eV": 2.64}, {"charges": "+1/0", "above_valence_band_eV": 1.11, "below_conduction_band_eV": 2.39}, {"charges": "0/-1", "above_valence_band_eV": 1.18, "below_conduction_band_eV": 2.32}, {"charges": "-1/-4", "above_valence_band_eV": null, "below_conduction_band_eV": null}], "formation_energy_with_fermi_level_at_valence_band_top_eV": {"+3": -0.45, "+2": 0.02, "+1": 0.88, "0": 1.99, "-1": 3.17, "-2": 6.47, "-3": 9.78, "-4": null}, "formation_energy_with_fermi_level_in_mid_gap_eV": 1.42, "growth_for_these_energies": {"favours_the_defect": "most", "chemical_potentials_from_elements_at_0_K_eV": {"Mn": -5.62, "Bi": -2.95}, "in_equilibrium_with": ["solid BaLa₂O₄ from the Materials Project", "solid Ba₃Mn₂O₈ from the Materials Project"]}, "unpaired_electrons": {"+3": 5, "+2": 4, "+1": 5, "0": 4, "-1": 3, "-4": 4}, "capture_of_a_carrier": {"charge_before": 0, "captures": "electron", "zero_phonon_line_eV": 2.32, "relaxation_energy_eV": 0.62, "mean_phonon_energy_meV": 57, "huang_rhys_factor": null, "classical_barrier_to_nonradiative_capture_eV": null, "emission_peak_if_radiative_eV": 1.69, "emission_width_at_300_K_eV": 0.5}}, "structure": {"cell": {"a": 10.715, "b": 6.205, "c": 6.27, "beta": 125.11}, "sites": [["Ba", "4i", 0.2475, 0, 0.739], ["La", "2a", 0, 0, 0], ["Bi", "2d", 0, 0.5, 0.5], ["O", "4i", 0.266, 0, 0.1887], ["O", "8j", 0.043, 0.2613, 0.3099]], "relaxed_in": "r²SCAN", "starting_structure": "a calculated one from the Materials Project"}, "ground_state": {"method": "r²SCAN", "program": "our DFT code", "energy_above_hull_meV_per_atom": 0, "magnetic_order": "none"}, "notes_on_the_results": {"notes": ["Aligned by the mean electrostatic potential, HSE06's valence-band top lies 0.64 eV below r²SCAN's, and its conduction-band bottom 0.26 eV above r²SCAN's, whose gap is 2.59 eV with the supercell's settings. These values leave out spin–orbit coupling, which narrows the ground state's gap by 0.03 eV. Unless it is said below, a deep level stays put while those edges move, so its depth changes by that edge's shift.", "The formation energies and levels are from single points in our DFT code with r²SCAN, at the same k-point, on the structures that VASP relaxed: the perfect cell's and the defect's at charges of +3, +2, +1, 0, −1, −2, −3 and −4. The elements' energies are our DFT code's too, as the chemical potentials are. The structures, the spins, the orbitals that decide which states count and the relaxation that follows a capture are VASP's. So are r²SCAN's own gap and band edges above, and the energy by which the perfect crystal traps a carrier, which therefore compares only roughly with the energies here.", "At a charge of +2, with four unpaired electrons and 51% of the atoms' spin on one Mn, it has 6 O at 1.77 to 1.97 Å, where Bi had 6 O at 2.11 Å. At a charge of +1, with five unpaired electrons and 59% of the atoms' spin on one Mn, it has 6 O at 1.88 to 1.96 Å, where Bi had 6 O at 2.11 Å. At a charge of +3, with five unpaired electrons and 40% of the atoms' spin on one Mn, it has 6 O at 1.73 to 1.93 Å, where Bi had 6 O at 2.11 Å. At a charge of 0, with four unpaired electrons and 75% of the atoms' spin on one Mn, it has 6 O at 1.94 Å, where Bi had 6 O at 2.11 Å. At a charge of −1, with three unpaired electrons and 97% of the atoms' spin on one Mn, it has 6 O at 1.97 Å, where Bi had 6 O at 2.11 Å.", "At a charge of 0 the defect can capture an electron from the conduction-band bottom, which frees 2.32 eV. The atoms then move, by 2.4 amu^½ Å in mass-weighted distance, and give 0.62 eV to phonons, so the emission peaks at 1.69 eV. Of that relaxation, 0.35 eV is the correction for the cell's size, mostly for the ions' polarisation beyond it. The motion and its forces are only those within the cell. By the forces that set off that motion, the phonons' mean energy is 57 meV. That makes the band 0.44 eV wide at half its height in the cold, and 0.50 eV at 300 K. The classical barrier to capture and the Huang–Rhys factor are too sensitive to the small forces that were left on the initial structure to be given. Any error in HSE06's gap passes into these energies. Stiff modes rule the phonons' mean energy, so a Huang–Rhys factor made from it would be a lower bound. This isn't the light of a transition within Mn's own d or f shells, which wasn't calculated. The electron is taken from its band's edge, though by this method it first traps itself in this crystal, by 0.39 eV, which would lower the zero-phonon line by as much. In our tests in GaN, this method's emission peaks were 0.15 to 0.9 eV too low.", "Where Mn has a partly filled d or f shell, its levels are less sure, since r²SCAN misplaces such a shell. That near the conduction-band bottom, and at so high a charge, (−1/−4) may not lie in the gap at all, given the error of the correction for the cell's size.", "O₂ is taken as no richer than at 1000 K and 1 bar, and all else is at 0 K. With the Fermi level less than 0.15 eV above the valence-band top, or near enough to the conduction-band bottom, its energy may be below zero, and if so it would form until it had pushed the Fermi level back.", "The level (+3/+2) lies inside r²SCAN's own valence band, and would leave the gap if it moved with that edge to HSE06's. By this method, the last hole at a charge of +3 is bound hardly more deeply, if at all, than one that traps itself in the perfect crystal, which gains 0.56 eV with its self-interaction avoided. So it may belong or pass to the host, and that charge may not be stable. By this method, the last electron at a charge of −4 is bound hardly more deeply, if at all, than one that traps itself in the perfect crystal, which gains 0.39 eV with its self-interaction avoided. So it may belong or pass to the host, and that charge may not be stable. The charge 0 is stable by only 0.03 eV, which is within this method's error, so it may not be stable at all. Its structure at a charge of −4 isn't described here, and may differ by bonds that are broken or made. Only the nearest neighbours are listed, so longer bonds may be left out. In such a compound of Bi, HSE06's gap may be too wide as well as too narrow, and the levels' depths err with it. The edges' error also passes into the formation energies of charged states, and of those with a shallow or localised carrier.", "At one or more charges, the potentials at the distant atoms, on which the correction for the supercell's size is aligned, disagree among themselves. So that correction is unusually uncertain there, and the values that it's likeliest to spoil aren't given."]}, "run_times": {"this_property": ["Our DFT code, r²SCAN single point, 10 runs: from 8 s (10 atoms, 60 k-points) to 76 s (60 atoms, 1 k-point, spin-polarised, charged cell) on 4 vCPUs, summing to 9.1 min.", "Our DFT code, HSE06 single point with band energies (10 atoms, 60 k-points, bands at 6 k-points): 86 s on 16 vCPUs (AMD EPYC).", "Our DFT code, r²SCAN single point with band energies (10 atoms, 5×5×5 k-mesh, bands at 4 k-points): 12 s on 4 vCPUs (AMD EPYC).", "Our DFT code, r²SCAN DFPT Γ-point phonons, permittivity and Born charges with their ground state (10 atoms, 96 k-points, further k-points of its own for the field's response): 30 s on 16 vCPUs (AMD EPYC).", "pydefect, finite-size charge corrections, 48 runs: 2 to 3 s each on 4 vCPUs, summing to 1.7 min.", "Its runs, timed or not, include those on the perfect crystal, and any on an element, but not those behind its hull of competing phases."]}}